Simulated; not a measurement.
{"formula": "Ca3SF3", "space_group": "R-3", "property": "Bader charges", "method": {"name": "r²SCAN, with Bader's analysis of the density", "program": "our DFT code", "known_error": "In our tests on over 100 crystals, our DFT code's and VASP's mean charges of an element differed by 0.01 e in the median, and by about 0.3 e at most, in perchlorates, where our DFT code's match a calculation with all the electrons."}, "notes": ["A Bader charge is not an oxidation state: in a salt it's usually smaller, and in an alloy it also counts how the atoms share the space.", "Our own script averages the atoms' charges, and gives any maximum of the density on a bond between two like atoms of a non-metal or metalloid to those atoms.", "The remaining notes are on the crystal's structure and ground state.", "The gap in r²SCAN is typically 20 to 30% too narrow, by our tests."], "values": {"mean_charges_e": {"Ca": 1.54, "S": -1.52, "F": -0.88}, "mean_basin_volumes_Å3": {"Ca": 13.7, "S": 31.6, "F": 15.4}, "electrons_outside_the_atoms_per_formula_unit": 0.48}, "structure": {"cell": {"a": 6.733, "c": 19.457}, "sites": [["Ca", "18f", -0.0001, 0.3288, 0.4142], ["S", "6c", 0, 0, 0.1666], ["F", "18f", -0.0001, 0.3331, 0.6267]], "relaxed_in": "r²SCAN", "starting_structure": "a calculated one from the Alexandria database"}, "ground_state": {"method": "r²SCAN", "program": "our DFT code", "energy_above_hull_meV_per_atom": 69, "magnetic_order": "none"}, "notes_on_the_results": {"notes": ["The density has maxima away from the nuclei, whose 0.48 electrons per formula unit belong to no atom.", "The basins leave out 7% of the cell, where the density is under 0.001 electrons per bohr³ or belongs to no atom."]}, "run_times": {"this_property": ["Our DFT code, r²SCAN single point with Bader charges (14 atoms, 196 k-points): 19 s on 4 vCPUs (AMD EPYC)."]}}